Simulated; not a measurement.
{"formula": "BiRhS", "space_group": "P2_13", "property": "point defect", "of": {"defect": "Br on S's site"}, "method": {"name": "r²SCAN supercell at one k-point, searched from several starting structures in PBEsol, corrected for its size, and set against HSE06's band edges", "program": "VASP 6.6.1, with our DFT code for the band edges and the permittivity, and pydefect 0.10.1 for the correction", "known_error": "Twenty donors' levels were 0.15 eV from measured ones on average, but the seven deeper than 0.1 eV were 0.4 off and the worst 1.4; formation energies were 0.5 eV off for Schottky and Frenkel pairs, nearly all in halides, and a like calculation of neutral oxygen vacancies was 0.8 eV off."}, "notes": ["Charges from +1 to −1 were calculated, in a supercell of 48 atoms whose images lie 10.7 Å apart. There, at one mean-value k-point, away from Γ, VASP relaxed eight defect structures with PBEsol, and then, with r²SCAN, the best at each charge that the defect held. A relaxation stops, often at its first step in the second functional, once it is predicted to gain under 4 meV more in the first or 8 meV in the second, and that gain is counted. One that runs out of steps may have up to 50 meV left. The size correction (after Kumagai and Oba) uses a static permittivity of 32.", "Br₂ is taken as no richer than at 1000 K and 1 bar, and all else is at 0 K.", "Only the nearest neighbours are listed, so longer bonds may be left out.", "The remaining notes are on the crystal's structure and ground state.", "Without spin–orbit coupling, the gap in r²SCAN of a compound of Pb, Bi or Po can be far wider than the real one, as it is in PbTe and Bi₂Te₃.", "With spin–orbit coupling a gap in r²SCAN is usually too narrow, so it needn't be nearer the real one than the gap without."], "caution": "Some of these results are doubtful; see the notes after them.", "values": {"host_band_gap_eV": 0.94, "stable_charges": [1, 0], "further_charges_may_be_stable": true, "transition_levels": [{"charges": "+1/0", "above_valence_band_eV": 0.93, "below_conduction_band_eV": 0.01, "kind": "shallow donor"}], "formation_energy_with_fermi_level_at_valence_band_top_eV": {"+1": 0.36, "0": 1.29}, "formation_energy_with_fermi_level_in_mid_gap_eV": 0.83, "growth_for_these_energies": {"favours_the_defect": "most", "chemical_potentials_from_elements_at_0_K_eV": {"Br": -1.08, "S": -1.1}, "in_equilibrium_with": ["Br₂ gas at 1000 K and 1 bar", "solid RhBi from the Materials Project"]}}, "structure": {"cell": {"a": 6.183}, "sites": [["Bi", "4a", 0.3723, 0.3723, 0.3723], ["Rh", "4a", 0.0205, 0.0205, 0.0205], ["S", "4a", 0.6185, 0.6185, 0.6185]], "relaxed_in": "r²SCAN", "starting_structure": "a calculated one from the Materials Project"}, "ground_state": {"method": "r²SCAN", "program": "our DFT code", "energy_above_hull_meV_per_atom": 0, "magnetic_order": "none"}, "notes_on_the_results": {"notes": ["Aligned by the mean electrostatic potential, HSE06's valence-band top lies 0.30 eV below r²SCAN's, and its conduction-band bottom 0.05 eV above r²SCAN's, whose gap is 0.60 eV with the supercell's settings. These values leave out spin–orbit coupling, which narrows the ground state's gap by 0.14 eV. Unless it is said below, a deep level stays put while those edges move, so its depth changes by that edge's shift.", "The level (+1/0) is shallow: no deeper state of its electron was found by a search that began in PBEsol, and a hydrogen-like model with a calculated band mass of 0.66 free-electron masses binds it by under 0.01 eV.", "At a charge of +1, it has 3 Rh at 2.57 to 2.60 Å and 1 Bi at 2.86 Å, where S had 3 Rh at 2.47 Å and 1 Bi at 2.64 Å.", "This method can miss carriers that trap themselves on low-spin Co in its oxides, so it may miss one on Rh here, and a shallow level may in truth be deep. At a charge of −1 the extra electrons spread widely from each of the search's usual starting structures that settled in PBEsol, whose conduction band lies too low. So four distorted starting structures were relaxed again at a k-point where that band lies 0.15 eV higher. None gave a settled structure with those electrons localised in the gap. A DX centre isn't ruled out."]}, "run_times": {"this_property": ["Our DFT code, HSE06 single point with band energies (12 atoms, 54 k-points, bands at 4 k-points): 71 s on 16 vCPUs (AMD EPYC).", "Our DFT code, HSE06 single point (12 atoms, 54 k-points): 29 s on 16 vCPUs (AMD EPYC).", "Our DFT code, r²SCAN single point with band energies (12 atoms, 5×5×5 k-mesh, bands at 4 k-points): 12 s on 4 vCPUs (AMD EPYC).", "Our DFT code, r²SCAN DFPT Γ-point phonons, permittivity and Born charges with their ground state (12 atoms, 5×5×5 k-mesh, further k-points of its own for the field's response): 50 s on 16 vCPUs (AMD EPYC).", "pydefect, finite-size charge corrections, 7 runs: 2 s each on 4 vCPUs, summing to 14 s.", "Its runs, timed or not, include those on the perfect crystal, and any on an element, but not those behind its hull of competing phases."]}}